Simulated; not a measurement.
{"material": "amorphous Ti₀.₉Ba₀.₁O₁.₉ on GaN", "family": "amorphous insulators on GaN and silicon carbide", "design": {"channel": "GaN", "host": "Ti", "guest": "Ba", "share": 0.1, "nitrogen": 0}, "what": "one cell of amorphous Ti₀.₉Ba₀.₁O₁.₉", "formula": "Ba4Ti32O68", "method": "Quenched from the melt with the learned potential PET-MAD, which also gave the vibrations, and relaxed with its cell in r²SCAN (our DFT code). The gap with vibrations is from one snapshot, so its difference from the gap at rest is noisy. A gap is at Γ. It passes over one filled level for every 20 anions, and up to as many empty ones that are spread over fewer than ten atoms. The number of empty levels that are passed over is 1 in r²SCAN, 1 in HSE06, and in dielectric-dependent PBE0 1 at rest and 3 in the snapshot. So those four gaps may not all end on the same level. With 1 empty level passed over in each, and the same filled ones, the gaps would be 3.39, 4.59, 5.21 and 4.57 eV. Our DFT code is version 0.2.0, and VASP is version 6.6.1, in our patched build r10. PET-MAD gives forces in two ways, as the gradient of its energy and by a quicker direct prediction, which needn't agree with it. This cell was quenched with the gradient, and the glasses in the method's own check against measurements with the direct forces. The optical permittivity is from r²SCAN in VASP.", "check_against_measurements": {"summary": "Barriers for holes were compared with 18 photoemission values from three groups, mostly of simple oxides on GaN. A change of insulator within one group's values was 0.63 eV off, against 1.03 eV for predicting no change, but among the metal oxides alone it was hardly better than predicting no change. Barriers for electrons failed the same check (1.6 eV off, no better than no change), and oxynitrides, the interface's own dipole and the other properties are unchecked.", "properties": {"barrier for holes": {"bar": "missed, with an error in a change of 0.63 eV, where 0.5 was allowed and predicting no change gives 1.03", "least_change_taken_as_resolved": "0.65 eV"}}, "failed": {"barrier for electrons": "an error in a change of 1.63 eV, against a bar of 0.50 and 1.60 for predicting no change"}}, "known_limit": "Against 12 measured cases on GaN and SiC, ten of this method's conduction edges were within about 0.8 eV, as often high as low. MgO's was about 3 eV too low, and that of an oxide of Al and Ti 1.5 eV too high. So a change in the barrier for electrons between insulators was no better than predicting none.", "caveats": ["By our own rule, a cell is partly crystallised if its cations' strongest Bragg peak is over half a perfect crystal's. Glassy ones have 0.15 to 0.4 of it, and some lie between.", "The hybrid's gaps of these glasses can miss those of real films by about 2 eV either way. Silica's is 9.9 eV against a measured 8.9 (Afanas'ev and Stesmans, 2000), and MgO's barriers on GaN are 2.3 eV for holes and 0.1 for electrons, against a measured 1.2 and 2.8 (Supardan and colleagues, 2019)."], "quench_ps": 13.8, "partly_crystallised": false, "density_g_cm3": 3.616, "optical_permittivity_zz": 4.264, "gap_ev": {"r2scan": 3.394, "hse06": 4.595, "dielectric_dependent_pbe0": 5.213, "dielectric_dependent_pbe0_with_vibrations": 4.87}, "cations": {"Ba": {"anions_around": 7.5, "median_bond_angstrom": 2.756}, "Ti": {"anions_around": 5.312, "median_bond_angstrom": 1.916}}, "largest_force_left_ev_angstrom": 0.048, "structure_from_learned_potential": {"lattice_angstrom": [[11.536, 0.0, 0.0], [0.0, 11.536, 0.0], [0.0, 0.0, 11.536]], "sites_fractional": [["Ba", 0.1666, 0.1564, 0.1505], ["Ti", 0.1708, 0.6598, 0.8086], ["O", 0.7206, 0.1218, 0.6155], ["O", 0.8857, 0.5559, 0.7585], ["O", 0.4334, 0.5819, 0.2339], ["O", 0.8224, 0.726, 0.9273], ["O", 0.3934, 0.2395, 0.6426], ["Ti", 0.3614, 0.4425, 0.2787], ["O", 0.0046, 0.5598, 0.3445], ["Ti", 0.5153, 0.8057, 0.0581], ["Ba", 0.3341, 0.4547, 0.6759], ["O", 0.9992, 0.0557, 0.7519], ["Ti", 0.0013, 0.4181, 0.7387], ["Ti", 0.0106, 0.9801, 0.3881], ["Ba", 0.6873, 0.5866, 0.2271], ["Ti", 0.7821, 0.1922, 0.7478], ["O", 0.8001, 0.0849, 0.8572], ["O", 0.7505, 0.2401, 0.3948], ["O", 0.8489, 0.2789, 0.194], ["O", 0.5268, 0.9644, 0.0418], ["O", 0.2332, 0.5396, 0.3125], ["Ti", 0.1086, 0.4252, 0.2881], ["Ti", 0.3156, 0.7494, 0.5535], ["O", 0.3258, 0.2397, 0.8983], ["Ti", 0.5475, 0.8309, 0.3544], ["O", 0.4033, 0.6122, 0.531], ["O", 0.0542, 0.9686, 0.5393], ["Ti", 0.7058, 0.0885, 0.4544], ["O", 0.1284, 0.1122, 0.9259], ["O", 0.9882, 0.3445, 0.378], ["O", 0.0316, 0.6692, 0.9152], ["O", 0.1714, 0.9766, 0.3275], ["O", 0.9603, 0.4242, 0.5858], ["O", 0.5022, 0.0562, 0.6501], ["Ti", 0.9291, 0.359, 0.0501], ["O", 0.6466, 0.1199, 0.2084], ["Ti", 0.5448, 0.6681, 0.5822], ["Ti", 0.2015, 0.19, 0.8166], ["O", 0.1319, 0.3156, 0.7529], ["O", 0.5929, 0.3745, 0.5762], ["O", 0.2309, 0.3284, 0.2959], ["O", 0.3409, 0.1029, 0.4493], ["Ti", 0.5492, 0.2245, 0.6249], ["Ti", 0.4207, 0.2807, 0.0166], ["O", 0.9545, 0.204, 0.012], ["O", 0.4657, 0.3973, 0.3849], ["O", 0.4825, 0.4145, 0.921], ["Ti", 0.3729, 0.5396, 0.006], ["O", 0.2752, 0.7166, 0.7007], ["O", 0.8609, 0.0612, 0.4247], ["O", 0.7002, 0.5197, 0.8941], ["O", 0.2299, 0.0678, 0.7103], ["O", 0.1043, 0.8321, 0.7856], ["Ti", 0.8794, 0.5758, 0.9339], ["O", 0.8635, 0.5209, 0.0783], ["Ti", 0.1011, 0.9615, 0.6871], ["Ti", 0.3123, 0.9592, 0.3859], ["O", 0.576, 0.2424, 0.0168], ["O", 0.9591, 0.9358, 0.9698], ["O", 0.5067, 0.6298, 0.0041], ["Ti", 0.8998, 0.2194, 0.3326], ["O", 0.1614, 0.7472, 0.2526], ["O", 0.9745, 0.4304, 0.9122], ["Ti", 0.3043, 0.6849, 0.2141], ["O", 0.0031, 0.1113, 0.2825], ["O", 0.3925, 0.1634, 0.1258], ["O", 0.2959, 0.92, 0.5507], ["O", 0.6353, 0.9492, 0.4246], ["O", 0.503, 0.5926, 0.7414], ["Ti", 0.3568, 0.0738, 0.6008], ["Ti", 0.8424, 0.6742, 0.6658], ["Ti", 0.6173, 0.3493, 0.4207], ["O", 0.3828, 0.7992, 0.3785], ["O", 0.0598, 0.3835, 0.1451], ["O", 0.5779, 0.7933, 0.8973], ["O", 0.9685, 0.8343, 0.3559], ["O", 0.8854, 0.64, 0.52], ["O", 0.888, 0.815, 0.7241], ["O", 0.6067, 0.704, 0.4278], ["O", 0.7607, 0.3318, 0.0038], ["O", 0.2576, 0.6069, 0.0875], ["O", 0.1692, 0.72, 0.4904], ["Ti", 0.9598, 0.0809, 0.9125], ["Ti", 0.9541, 0.8067, 0.8755], ["Ba", 0.6559, 0.9194, 0.7375], ["Ti", 0.9011, 0.4891, 0.4569], ["O", 0.6249, 0.3668, 0.231], ["O", 0.5656, 0.1918, 0.4658], ["O", 0.1129, 0.5482, 0.7236], ["O", 0.6399, 0.2694, 0.7777], ["O", 0.6858, 0.6896, 0.6887], ["O", 0.3725, 0.7973, 0.1144], ["Ti", 0.6918, 0.2613, 0.1465], ["Ti", 0.5068, 0.0595, 0.1634], ["O", 0.3618, 0.3992, 0.108], ["O", 0.5944, 0.7954, 0.2025], ["Ti", 0.0708, 0.7101, 0.3699], ["O", 0.2868, 0.5652, 0.8767], ["Ti", 0.5952, 0.6415, 0.8515], ["Ti", 0.6366, 0.3676, 0.9078], ["O", 0.7504, 0.4633, 0.4152], ["O", 0.4863, 0.8024, 0.6053], ["O", 0.4462, 0.979, 0.2828], ["O", 0.8945, 0.2901, 0.7537]]}, "structure_after_r2scan": {"lattice_angstrom": [[11.349, -0.286, -0.564], [-0.286, 11.536, 0.061], [-0.564, 0.061, 11.151]], "sites_fractional": [["Ba", 0.1692, 0.1651, 0.1977], ["Ti", 0.1961, 0.6563, 0.8722], ["O", 0.7016, 0.1279, 0.6022], ["O", 0.8964, 0.5548, 0.7537], ["O", 0.4319, 0.5922, 0.1898], ["O", 0.811, 0.7056, 0.9049], ["O", 0.3759, 0.2417, 0.6041], ["Ti", 0.368, 0.4579, 0.2733], ["O", 0.007, 0.5837, 0.3319], ["Ti", 0.5242, 0.812, 0.0366], ["Ba", 0.3228, 0.4427, 0.7044], ["O", 0.019, 0.0521, 0.7683], ["Ti", 0.0081, 0.4179, 0.7423], ["Ti", 0.9822, 0.9728, 0.4022], ["Ba", 0.7026, 0.605, 0.2297], ["Ti", 0.7699, 0.2081, 0.7328], ["O", 0.8162, 0.0974, 0.8393], ["O", 0.7659, 0.2529, 0.4194], ["O", 0.8604, 0.2575, 0.2115], ["O", 0.5264, 0.9724, 0.0313], ["O", 0.2407, 0.5629, 0.2827], ["Ti", 0.1166, 0.4463, 0.2995], ["Ti", 0.2985, 0.7392, 0.571], ["O", 0.3254, 0.2376, 0.8714], ["Ti", 0.5329, 0.824, 0.3425], ["O", 0.3741, 0.6, 0.5417], ["O", 0.0369, 0.9334, 0.5529], ["Ti", 0.6814, 0.0939, 0.4245], ["O", 0.1364, 0.1147, 0.9552], ["O", 0.9984, 0.369, 0.3928], ["O", 0.0255, 0.6577, 0.956], ["O", 0.1356, 0.933, 0.3257], ["O", 0.029, 0.4733, 0.5926], ["O", 0.4829, 0.062, 0.6356], ["Ti", 0.9281, 0.3456, 0.062], ["O", 0.6376, 0.1167, 0.2411], ["Ti", 0.53, 0.6561, 0.5806], ["Ti", 0.1816, 0.1643, 0.8145], ["O", 0.1143, 0.2944, 0.7538], ["O", 0.6108, 0.3721, 0.5787], ["O", 0.2452, 0.3573, 0.3328], ["O", 0.3067, 0.0891, 0.418], ["Ti", 0.5329, 0.2244, 0.5987], ["Ti", 0.4063, 0.2775, 0.014], ["O", 0.9585, 0.1888, 0.0356], ["O", 0.4998, 0.4435, 0.3723], ["O", 0.4826, 0.4171, 0.9351], ["Ti", 0.4117, 0.5488, 0.019], ["O", 0.2358, 0.7183, 0.7061], ["O", 0.8372, 0.0509, 0.4114], ["O", 0.7092, 0.4978, 0.8917], ["O", 0.225, 0.0444, 0.7084], ["O", 0.1222, 0.8285, 0.8504], ["Ti", 0.8838, 0.557, 0.9374], ["O", 0.8706, 0.5025, 0.0878], ["Ti", 0.086, 0.9303, 0.7138], ["Ti", 0.2925, 0.935, 0.3718], ["O", 0.5612, 0.23, 0.0313], ["O", 0.9498, 0.9281, 0.9917], ["O", 0.5629, 0.63, 0.0136], ["Ti", 0.9125, 0.2293, 0.3671], ["O", 0.1435, 0.7524, 0.1876], ["O", 0.9581, 0.4081, 0.9155], ["Ti", 0.2866, 0.6926, 0.1753], ["O", 0.0331, 0.1282, 0.3646], ["O", 0.3698, 0.1561, 0.1145], ["O", 0.3027, 0.9097, 0.5366], ["O", 0.6097, 0.9489, 0.4333], ["O", 0.5314, 0.5785, 0.738], ["Ti", 0.331, 0.0742, 0.5837], ["Ti", 0.8522, 0.6838, 0.6712], ["Ti", 0.641, 0.3675, 0.4239], ["O", 0.3681, 0.7857, 0.3356], ["O", 0.0703, 0.3801, 0.1589], ["O", 0.5821, 0.7975, 0.8813], ["O", 0.9342, 0.8333, 0.3276], ["O", 0.8957, 0.6628, 0.5249], ["O", 0.9242, 0.8239, 0.7358], ["O", 0.5882, 0.699, 0.4265], ["O", 0.758, 0.3062, 0.0115], ["O", 0.2429, 0.6007, 0.0412], ["O", 0.1658, 0.7317, 0.4572], ["Ti", 0.9648, 0.074, 0.9297], ["Ti", 0.9657, 0.7967, 0.9049], ["Ba", 0.6504, 0.9262, 0.7105], ["Ti", 0.9308, 0.5201, 0.4628], ["O", 0.6448, 0.3724, 0.2285], ["O", 0.5527, 0.2067, 0.4369], ["O", 0.136, 0.5262, 0.809], ["O", 0.6243, 0.2619, 0.7787], ["O", 0.6946, 0.7026, 0.6754], ["O", 0.3741, 0.7836, 0.0612], ["Ti", 0.694, 0.2538, 0.1611], ["Ti", 0.4929, 0.0606, 0.1539], ["O", 0.3572, 0.3949, 0.1114], ["O", 0.5967, 0.8052, 0.1989], ["Ti", 0.0674, 0.7475, 0.3245], ["O", 0.3534, 0.6069, 0.8741], ["Ti", 0.6303, 0.6489, 0.8526], ["Ti", 0.6305, 0.357, 0.9118], ["O", 0.7736, 0.4778, 0.4246], ["O", 0.4724, 0.7878, 0.6121], ["O", 0.4241, 0.976, 0.2629], ["O", 0.8778, 0.3127, 0.6976]]}, "run_times": ["r²SCAN and HSE06 on the channel's crystal in our DFT code (4 atoms): 11 s on 16 vCPUs (Intel Xeon).", "melt and quench of the insulator on the channel with PET-MAD, 10 runs (287 atoms): 811 to 1,988 s each on 16 vCPUs (AMD EPYC, Intel Xeon).", "r²SCAN relaxation of the stack in our DFT code, 10 runs (377 atoms): 428 to 2,160 s each on 16 vCPUs (AMD EPYC, Intel Xeon).", "melt, quench and vibrations of the glass with PET-MAD, on its energy's gradient, 6 runs (104 atoms): 2,004 to 4,101 s each on 4 vCPUs (AMD EPYC, Intel Xeon).", "r²SCAN relaxation of the glass in our DFT code, 6 runs (104 atoms): 92 to 647 s each on 16 vCPUs (AMD EPYC, Intel Xeon).", "levels of the glass in our DFT code, once with HSE06 and twice with dielectric-dependent PBE0, 6 runs (104 atoms): 461 to 753 s each on 16 vCPUs (AMD EPYC, Intel Xeon)."]}